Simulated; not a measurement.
{"formula": "BaZr2F10", "space_group": "C2/c", "property": "Seebeck coefficient against doping and temperature", "of": {"carriers": "electrons"}, "method": {"name": "Boltzmann equation at a constant relaxation time, on HSE06's bands with spin–orbit coupling, as our own script fitted them to its levels and r²SCAN's", "program": "The DFT code and BoltzTraP2 26.3.1", "known_error": "In our only tests with gaps over 1 eV in r²SCAN, on three oxides and TiCoSb, whose gaps reach 2.2 eV, it fell short of all 14 measured coefficients, typically by a third. Our checks add no k-points between the lines that a note describes, so a value can occasionally be off by several times what they show, above all where many bands cross near an edge, as in a supercell."}, "notes": ["Each mass is that of one parabolic band with as many electrons and the same conductivity or Seebeck coefficient.", "While one sign of carrier conducts, the coefficient depends on how the relaxation time changes with energy, and not on its length. The second set of values has scattering in proportion to the density of states, which in doped crystals missed measurements by more, nearly always falling short, and sometimes had the wrong sign.", "The highest power factor is sought among the dopings of 10¹⁷ to 10²¹ per cm³ that give the coefficient the carriers' own sign, and leave the Fermi level within 0.5 eV of the gap.", "Doping only moves the Fermi level in the static crystal's bands, which is crude at 10²¹ per cm³. Phonon drag and polarons are left out, and whether the crystal can be so doped or so heated isn't calculated.", "The remaining notes are on the crystal's structure and ground state.", "The gap of a halide in r²SCAN is typically 25 to 35% too narrow, by our tests."], "caution": "Some of these results are doubtful; see the notes after them.", "structure": {"cell": {"a": 6.074, "b": 15.644, "c": 8.779, "beta": 106.65}, "sites": [["Ba", "4e", 0, 0.0699, 0.25], ["Zr", "8f", 0.1874, 0.3447, 0.0972], ["F", "4e", 0, 0.2988, 0.25], ["F", "4e", 0, 0.7987, 0.25], ["F", "8f", 0.1121, 0.3602, 0.5636], ["F", "8f", 0.1487, 0.2068, 0.0701], ["F", "8f", 0.194, 0.0552, 1.0001], ["F", "8f", 0.2412, 0.4328, 0.2663]], "relaxed_in": "r²SCAN", "starting_structure": "a measured one from the Crystallography Open Database"}, "values": {"net_doping_per_cm3": [1e+18, 1e+19, 1e+20, 1e+21], "seebeck_coefficient_microvolt_per_K": {"300 K": [-675, -477, -279, -91], "600 K": [-736, -538, -340, -145], "900 K": [-765, -567, -368, -169]}, "seebeck_coefficient_with_scattering_by_density_of_states_microvolt_per_K": {"300 K": [-663, -464, -266, -73], "600 K": [-715, -517, -318, -121], "900 K": [-745, -546, -348, -148]}, "seebeck_coefficient_by_axis_microvolt_per_K": {"best conducting": {"300 K": [-679, -481, -283, -98], "600 K": [-744, -546, -348, -153], "900 K": [-772, -574, -376, -176]}, "second": {"300 K": [-666, -467, -269, -73], "600 K": [-714, -515, -316, -115], "900 K": [-740, -541, -342, -141]}, "third": {"300 K": [null, null, null, null], "600 K": [null, null, null, null], "900 K": [null, null, null, null]}}, "conductivity_over_relaxation_time_1e18_per_ohm_m_s": {"300 K": [0.0072, 0.072, 0.72, 6.4], "600 K": [0.0062, 0.062, 0.61, 5.6], "900 K": [0.0052, 0.052, 0.51, 4.7]}, "conductivity_over_relaxation_time_by_axis_1e18_per_ohm_m_s": {"best conducting": {"300 K": [0.015, 0.15, 1.5, 14], "600 K": [0.014, 0.14, 1.4, 13], "900 K": [0.012, 0.12, 1.2, 11]}, "second": {"300 K": [0.0064, 0.064, 0.63, 5.1], "600 K": [0.0048, 0.048, 0.47, 3.9], "900 K": [0.0036, 0.036, 0.35, 2.9]}, "third": {"300 K": [null, null, null, null], "600 K": [null, null, null, null], "900 K": [null, null, null, null]}}, "fermi_level_above_the_conduction_band_bottom_eV": {"300 K": [-0.15, -0.09, -0.03, 0.07], "600 K": [-0.34, -0.22, -0.1, 0.04], "900 K": [-0.55, -0.38, -0.2, 0.01]}, "conductivity_mass_in_electron_masses": {"300 K": [3.9, 3.9, 3.9, 4.4], "600 K": [4.6, 4.6, 4.6, 5.1], "900 K": [5.4, 5.4, 5.5, 6.0]}, "seebeck_mass_in_electron_masses": {"300 K": [4.1, 4.1, 4.0, 3.2], "600 K": [3.3, 3.3, 3.2, 2.9], "900 K": [2.7, 2.7, 2.7, 2.4]}, "highest_power_factor_over_relaxation_time_1e10_W_per_m_K2_s": {"300 K": 7.3, "600 K": 12, "900 K": 14}, "doping_at_that_power_factor_per_cm3": {"300 K": 4e+20, "600 K": 7e+20, "900 K": 8e+20}, "seebeck_coefficient_at_that_power_factor_microvolt_per_K": {"300 K": -172, "600 K": -179, "900 K": -189}, "gap_of_these_bands_eV": 8.29}, "ground_state": {"method": "r²SCAN", "program": "dft", "energy_above_hull_meV_per_atom": 14, "magnetic_order": "none"}, "notes_on_the_results": {"notes": ["The bands are r²SCAN's, corrected by a fit to HSE06's own levels at 36 k-points. Near the edges the fit misses a point that is left out of it by about 2 meV, on average.", "The bands have a gap of 8.29 eV, against a gap of 6.78 eV in r²SCAN with spin–orbit coupling.", "Within 0.3 eV of their bottom, the conduction bands have minima at Γ (one valley).", "The sums count the calculated bands' states within 1.2 eV of the band edges, with BoltzTraP2's limit on the Fermi function's argument (fd._FD_XMAX) set to 60. For the second set, our script finds the mean squared velocity at each energy in bins of 0.005 meV, on up to eight randomly shifted k-meshes.", "BoltzTraP2 interpolated the bands from 205 k-points that symmetry leaves distinct, and misses further points near the edges by about 2 meV. The crystal's lattice planes lie up to 8.4 Å apart, so each k-point near a band edge was put on a line of 16 across the zone, at right angles to those planes. As a check, the sums were repeated with lines of half as many, and with a Fourier series that is smoother from one line to the next, each time with other random shifts. That changes the given tables of Seebeck coefficients and conductivities by 5% or less, with a coefficient's size taken as at least 86 μV/K and at most 500. Any that it changes by over 5%, or doesn't give, is null, as is an axis's coefficient wherever its conductivity is. So is any mass or power factor that rests on one, or itself changes by over 10%, or whose best doping isn't settled. The values along an axis are null wherever it conducts under 2% as well as the best, since the fit's errors of a few meV can exceed the bands' own dispersion along it.", "The values without an axis are for grains of all orientations side by side. In so low a symmetry the axes are the conductivity's principal ones, which are found anew at each doping and temperature. It can conduct under 5% as well along the third as it does at best, so the coefficient there is of little use."]}, "run_times": {"this_property": ["r²SCAN+SOC single point with band energies, 4 runs (26 atoms, 24 k-points): from 21 s (bands at 6 k-points) to 66 s (bands at 66 k-points) on 16 vCPUs (AMD EPYC), summing to 2.7 min.", "Gaussian-process model of a hybrid's correction to the bands, 3 runs: 1 to 2 s each on 4 vCPUs (AMD EPYC), summing to 5 s.", "HSE06+SOC single point with band energies, 4 runs (26 atoms, 12 k-points, light settings): from 78 s (bands at 6 k-points) to 1.8 min (bands at 9 k-points) on 32 vCPUs (AMD EPYC), summing to 6.2 min.", "r²SCAN+SOC single point with band energies, 2 runs (26 atoms, 24 k-points, bands at 67 k-points): 59 s to 3.5 min each on 16 vCPUs (Intel Xeon).", "BoltzTraP2, band interpolation and Boltzmann transport, 3 runs (26 atoms, 34 bands): from 32 s to 50 s (both of those: 205 irreducible k-points) on 4 vCPUs (AMD EPYC), summing to 2.1 min.", "BoltzTraP2, band interpolation and search for valleys (26 atoms, 34 bands, 77 irreducible k-points): 3 s on 4 vCPUs (AMD EPYC).", "Together these used 5.4 vCPU-hours."]}}